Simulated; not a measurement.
{"formula": "Fr2ReBr6", "space_group": "Fm-3m", "property": "band gap", "method": {"name": "HSE06, without phonons or spin–orbit coupling", "program": "dft", "known_error": "In our one test on a magnet of a 4d or 5d metal HSE06's gap was about 2 eV wider than the measured one, and in 44 magnetic insulators of 3d metals it missed by 0.7 eV on average."}, "notes": ["Whether the gap is direct is judged in the zone of the magnetic cell, which is twice as large as the crystal's primitive cell and folds its bands.", "Excitations within a partly filled d shell can absorb light far below this gap.", "Spin–orbit coupling, which is left out, may change this gap.", "The remaining notes are on the crystal's structure and ground state.", "Nearly all the compounds of Fr from which the hull is built are copies of like elements' compounds, so a missing competing phase is likelier than usual.", "The magnetic orders were compared without spin–orbit coupling, which is strong on Re, and can change which is lowest.", "r²SCAN+rVV10 can choose the wrong magnetic order, or give one to a crystal that really has none."], "structure": {"cell": {"a": 10.766}, "sites": [["Fr", "8c", 0.25, 0.25, 0.25], ["Re", "4a", 0, 0, 0], ["Br", "24e", 0.2346, 0, 0]], "relaxed_in": "r²SCAN+rVV10", "starting_structure": "a guess, made by putting other elements into another crystal's structure, with its cell estimated from like compounds, by learned potentials and a fit to DFT's volumes"}, "values": {"band_gap_eV": 2.76, "gap_type": "indirect", "least_direct_gap_eV": 2.87, "band_gap_with_spin_orbit_eV": null}, "ground_state": {"method": "r²SCAN+rVV10", "program": "dft", "energy_above_hull_meV_per_atom": 0, "band_gap_eV": 1.77, "band_gap_with_spin_orbit_eV": 1.7, "magnetic_order": "antiferromagnetic"}, "notes_on_the_results": {"notes": ["HSE06 with spin–orbit coupling isn't set up here for magnets. The change that the coupling makes in r²SCAN+rVV10 would leave a gap of 2.69 eV, but what it does to this partly filled shell there needn't hold in HSE06."]}, "run_times": {"this_property": ["HSE06 single point with band energies (18 atoms, 8 k-points, bands at 4 k-points, spin-polarised): 26 s on 32 vCPUs (Intel Xeon)."]}}